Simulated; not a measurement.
{"formula": "ScRhPtAl", "space_group": "F-43m", "property": "Bader charges", "method": {"name": "r²SCAN, with Bader's analysis of the density", "program": "our DFT code", "known_error": "In our tests on over 100 crystals, our DFT code's and VASP's mean charges of an element differed by 0.01 e in the median, and by about 0.3 e at most, in perchlorates, where our DFT code's match a calculation with all the electrons."}, "notes": ["A Bader charge is not an oxidation state: in a salt it's usually smaller, and in an alloy it also counts how the atoms share the space.", "Our own script averages the atoms' charges, and gives any maximum of the density on a bond between two like atoms of a non-metal or metalloid to those atoms.", "Electrons between the atoms, as in an electride, count as an atom's unless the density has a maximum there.", "The values leave out spin–orbit coupling."], "structure": {"cell": {"a": 6.266}, "sites": [["Sc", "4a", 0, 0, 0], ["Rh", "4c", 0.25, 0.25, 0.25], ["Pt", "4d", 0.75, 0.75, 0.75], ["Al", "4b", 0.5, 0.5, 0.5]], "relaxed_in": "r²SCAN", "starting_structure": "a calculated one from the Alexandria database"}, "values": {"mean_charges_e": {"Sc": 1.63, "Rh": -1.33, "Pt": -2.08, "Al": 1.78}, "mean_basin_volumes_Å3": {"Sc": 9.2, "Rh": 20.7, "Pt": 24.7, "Al": 6.9}}, "ground_state": {"method": "r²SCAN", "program": "our DFT code", "energy_above_hull_meV_per_atom": 96, "magnetic_order": "none"}, "run_times": {"this_property": ["Our DFT code, r²SCAN single point with Bader charges (4 atoms, 15×15×15 k-mesh): 15 s on 4 vCPUs (Intel Xeon)."]}}